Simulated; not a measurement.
{"formula": "BaMn(PO4)ClF", "space_group": "P2_1/c", "property": "band gap", "method": {"name": "HSE06, without phonons or spin–orbit coupling", "program": "dft", "known_error": "In our tests on 44 magnetic insulators of 3d metals, HSE06 missed the measured gap, mostly an edge of absorption, by 0.7 eV on average, and was usually too wide."}, "notes": ["Excitations within a partly filled d shell can absorb light far below this gap.", "Coordinates of k are in the reciprocal axes of the conventional cell.", "The remaining notes are on the crystal's structure and ground state.", "r²SCAN+U can choose the wrong magnetic order, or give one to a crystal that really has none."], "structure": {"cell": {"a": 7.305, "b": 8.597, "c": 8.937, "beta": 107.42}, "sites": [["Ba", "4e", 0.0423, 0.2301, 0.3847], ["Mn", "4e", 0.3878, 0.0013, 0.7256], ["P", "4e", 0.4486, 0.7485, 0.9884], ["O", "4e", 0.3153, 0.6544, 0.3555], ["O", "4e", 0.3181, 0.6534, 0.0606], ["O", "4e", 0.4113, 0.1507, 0.8871], ["O", "4e", 0.4171, 0.1454, 0.5717], ["Cl", "4e", 0.2321, 0.0332, 0.1724], ["F", "4e", 0.0936, 0.0697, 0.6555]], "relaxed_in": "r²SCAN+U (U = 1.7 eV on Mn)", "starting_structure": "a calculated one from the Materials Project"}, "values": {"band_gap_eV": 2.57, "gap_type": "direct", "valence_top_at": "zone-boundary point k = (0.5, 0, 0)", "conduction_bottom_at": "zone-boundary point k = (0.5, 0, 0)", "least_direct_gap_eV": 2.57, "sizes_of_the_largest_moments_within_atomic_spheres_μB": {"Mn": 3.32}}, "ground_state": {"method": "r²SCAN+U", "program": "dft", "energy_above_hull_meV_per_atom": 0, "band_gap_eV": 1.09, "magnetic_order": "antiferromagnetic"}, "notes_on_the_results": {"notes": ["The conduction bands are as low at Γ, to within 0.01 eV."]}, "run_times": {"this_property": ["HSE06 single point with band energies (36 atoms, 20 k-points, bands at 7 k-points, spin-polarised): 2.4 min on 32 vCPUs (AMD EPYC)."]}}